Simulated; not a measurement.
{"formula": "La6IrGe2", "space_group": "P-62m", "property": "Mössbauer parameters", "of": {"nucleus": "193Ir"}, "method": {"name": "r²SCAN", "program": "dft", "known_error": "These runs use's own PAW data, which differ from the ground state's."}, "notes": ["Spin–orbit coupling is left out, which can move the gradients at and beside Ir. In our tests it moved some heavy elements' by next to nothing, and Bi's in Bi₂Se₃ by over half."], "structure": {"cell": {"a": 8.146, "c": 4.506}, "sites": [["La", "3f", 0.4304, 0, 0], ["La", "3g", 0.7599, 0, 0.5], ["Ir", "1a", 0, 0, 0], ["Ge", "2d", "1/3", "2/3", 0.5]], "relaxed_in": "r²SCAN", "starting_structure": "a calculated one from the Open Quantum Materials Database"}, "values": {"sites": {"Ir": {"isomer_shift_mm_per_s": 2.12, "quadrupole_splitting_mm_per_s": 1.44, "Vzz_1e21_V_per_m2": 9.33, "asymmetry": 0, "Vzz_axis": "along c"}}}, "ground_state": {"method": "r²SCAN", "program": "dft", "energy_above_hull_meV_per_atom": 66, "magnetic_order": "none"}, "notes_on_the_results": {"notes": ["The parameters are for atoms at rest. Velocities are for the γ ray of 73 keV. The splitting has the sign of eQVzz, for the ground level's tabulated quadrupole moment Q of +751 mb (Stone, IAEA, INDC(NDS)-0833, 2021).", "By Löwdin's projections in the DFT code, Ir's d orbitals hold 7.99 electrons, and dxy + dx²−y² − (dxz + dyz)/2 − dz² is +0.12, with z along the axis of Vzz. These counts move charge from anions to cations, so they compare only between sites with like neighbours, and to about 0.03 electron. A positive imbalance makes Vzz more positive, but uneven p orbitals, which aren't counted, often outweigh it.", "The isomer shift is against Ir metal, from the density at the nucleus by a straight line that is fitted to the measured shifts of 7 sites. So few sites make the known error itself unsure, and five of them are complex ions, which we calculated in salts of our own choice."]}, "run_times": {"this_property": ["r²SCAN single point with electric field gradients (9 atoms, 1,800 k-points): 3.9 min on 4 vCPUs (Intel Xeon).", "r²SCAN single point with electric field gradients on a coarser k-mesh as a check (9 atoms, 896 k-points): 2.5 min on 4 vCPUs (Intel Xeon).", "r²SCAN single point (9 atoms, 396 k-points): 31 s on 4 vCPUs (AMD EPYC).", "Together these used 28 vCPU-minutes."]}}